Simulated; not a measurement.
{"formula": "TlInP2S6", "space_group": "P-1", "property": "relaxed structure and formation energy", "method": {"name": "r²SCAN+rVV10", "program": "our DFT code"}, "notes": ["A learned potential took the relaxation's first steps, and DFT finished it. No distortion of lower symmetry was looked for, except any that an order of spins or orbitals brings, so the crystal may be unstable against one.", "The values with spin–orbit coupling rest on a further run, with no atom moved. All the others leave it out. In our tests on six compounds, our DFT code and VASP differed by 0.01 eV per atom on average in the coupling's effect on the formation energy.", "The hull is built from a list of measured and predicted phases of these elements, in the same method. Most of those were relaxed by a learned potential and then loosely by DFT, which in a few left the potential's cell as it was.", "Without spin–orbit coupling, which lowers free atoms of Tl, Pb, Bi and Po, the cohesive energy is too high.", "A label such as P1 counts that element's sites, in the structure's order.", "The gap in r²SCAN+rVV10 is typically 20 to 30% too narrow, by our tests."], "values": {"formation_energy_eV_per_atom": -0.507, "energy_above_hull_meV_per_atom": 0, "cohesive_energy_eV_per_atom": 3.56, "band_gap_eV": 2.25, "gap_is_direct": false, "least_direct_gap_eV": 2.4, "density_g_per_cm3": 4.03, "volume_Å3_per_atom": 23.6, "magnetic_order": "none", "formation_energy_with_spin_orbit_eV_per_atom": -0.49, "band_gap_with_spin_orbit_eV": 2.22, "least_direct_gap_with_spin_orbit_eV": 2.36, "dimensions_of_bonding": 3, "is_polar": false, "nearest_neighbours_Å": {"P–S": 1.97, "In–S": 2.58, "Tl–S": 3.14}, "neighbours": {"Tl": "8 S at 3.14 to 3.71 Å [1 more S at 4.00 Å]", "In": "6 S at 2.58 to 2.74 Å [InS₆ octahedron, angles 82 to 105°]", "P1 and P2": "3 S at 1.97 to 2.09 Å and 1 P at 2.23 Å", "S1 and S6": "1 P at 2.09 Å and 2 In at 2.63 to 2.74 Å", "S2": "1 P at 2.03 Å, 1 In at 2.59 Å (P–S–In 104°) and 2 Tl at 3.46 and 3.52 Å", "S3": "1 P at 1.97 Å and 3 Tl (1 at 3.25, 1 at 3.26 and 1 at 3.71 Å)", "S4": "1 P at 1.97 Å and 2 Tl at 3.14 and 3.53 Å", "S5": "1 P at 2.03 Å, 1 In at 2.58 Å (P–S–In 104°) and 1 Tl at 3.30 Å"}, "shortest_distances_of_other_pairs_Å": {"Tl–P": 3.7, "In–In": 3.76, "Tl–Tl": 3.93}, "lowest_mixture_of_other_formulas": [{"formula": "In4(P2S6)3", "space_group": "P2_1/c", "share_of_atoms": 0.7, "formation_energy_eV_per_atom": -0.495, "structure_is_from": "the Materials Project"}, {"formula": "Tl4P2S6", "space_group": "Pbca", "share_of_atoms": 0.3, "formation_energy_eV_per_atom": -0.497, "structure_is_from": "the Materials Project"}], "energy_above_that_mixture_meV_per_atom": -11}, "structure": {"cell": {"a": 6.166, "b": 7.329, "c": 11.646, "alpha": 101.45, "beta": 93.53, "gamma": 112.22}, "sites": [["Tl", "2i", 0.1981, 0.323, 0.0387], ["In", "2i", 0.2945, 0.0752, 0.5924], ["P", "2i", 0.0712, 0.6527, 0.2981], ["P", "2i", 0.202, 0.9483, 0.2457], ["S", "2i", 0.0441, 0.2791, 0.5398], ["S", "2i", 0.0834, 0.9779, 0.7698], ["S", "2i", 0.1861, 0.5497, 0.8255], ["S", "2i", 0.3245, 0.9136, 0.0939], ["S", "2i", 0.3564, 0.5805, 0.3188], ["S", "2i", 0.4622, 0.1468, 0.3866]], "relaxed_in": "r²SCAN+rVV10", "before_relaxation": {"source": "a calculated one from the Open Quantum Materials Database", "space_group": "P-1", "cell": {"a": 6.255, "b": 7.737, "c": 11.814, "alpha": 102.58, "beta": 93.71, "gamma": 111.17}, "sites": [["Tl", "2i", 0.1841, 0.3199, 0.0401], ["In", "2i", 0.2932, 0.0719, 0.5927], ["P", "2i", 0.0776, 0.6674, 0.297], ["P", "2i", 0.2002, 0.9477, 0.2465], ["S", "2i", 0.0384, 0.266, 0.5424], ["S", "2i", 0.0837, 0.982, 0.7674], ["S", "2i", 0.1728, 0.5307, 0.8262], ["S", "2i", 0.3215, 0.9173, 0.0962], ["S", "2i", 0.3617, 0.5999, 0.3187], ["S", "2i", 0.4561, 0.1371, 0.3879]]}}, "notes_on_the_results": {"notes": ["Through its 8 S, Tl shares a face with 1 Tl, edges with 2 Tl and 3 P, and corners with 2 Tl, 3 In and 2 P. Through its 6 S, In shares edges with 2 In, and corners with 3 Tl and 6 P. Through its 3 S, P1 shares an edge with 1 Tl, and corners with 2 Tl and 3 In. Through its 3 S, P2 shares edges with 2 Tl, and corners with 3 In.", "The formation energy is relative to hcp Tl, fcc In, black P (measured enthalpies usually start from red P or else from white P, which lies higher) and orthorhombic S₈.", "Another structure of this formula, one from the Materials Project in space group P2_1, lies 71 meV per atom above the crystal.", "No moments survive from a start with parallel spins.", "The band gap is indirect, from the zone-boundary point k = (0, 0.5, 0) to a point near k = (−0.5, 0.39, 0.33). The least direct gap lies at a point near k = (−0.5, 0.44, 0.33). Here k is in the reciprocal axes of the conventional cell."], "on_the_method": {"known_error": "On compounds with a large volume per atom in our tests, it missed measured formation enthalpies by 0.06 eV per atom and volumes by 1.7% on average. Its competing phases and elements may have used any of our builds. Put on one zero, their energies agreed within 0.13 meV per atom in nine of ten, but about one magnetic run in fifty ended in another state."}}, "run_times": {"relaxation_and_ground_state": ["The learned potential PET-MAD, first guess at the structure, which DFT may not use (20 atoms): 11 s on 4 vCPUs (AMD EPYC).", "Our DFT code, r²SCAN+rVV10 single point (20 atoms, 24 k-points, spin-polarised): 12 s on 16 vCPUs (Intel Xeon).", "Our DFT code, r²SCAN+rVV10 single point (20 atoms, 18 k-points): 7 s on 4 vCPUs (AMD EPYC).", "Our DFT code, r²SCAN+rVV10 relaxation, 2 runs (20 atoms): 9 s (90 k-points, 2 steps) and 14 s (24 k-points, 9 steps) on 16 vCPUs (AMD EPYC).", "Our DFT code, r²SCAN+rVV10 single point with band energies, 3 runs (20 atoms, 24 k-points): from 6 s (bands at 15 k-points) to 16 s (bands at 65 k-points) on 16 vCPUs, summing to 34 s.", "Our DFT code, r²SCAN+rVV10+SOC single point with band energies (20 atoms, 18 k-points, bands at 16 k-points): 13 s on 16 vCPUs (AMD EPYC).", "Together these used 23 vCPU-minutes."]}}